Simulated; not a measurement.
{"formula": "La6P3Se2S", "space_group": "C2/m", "property": "relaxed structure and formation energy", "method": {"name": "r²SCAN+rVV10", "program": "dft"}, "notes": ["A learned potential took the relaxation's first steps, and DFT finished it. No distortion of lower symmetry was looked for, except any that an order of spins or orbitals brings, so the crystal may be unstable against one.", "The hull is built from a list of measured and predicted phases of these elements, in the same method. Most of those were relaxed by a learned potential and then loosely by DFT, which in a few left the potential's cell as it was.", "The states at the Fermi level are averaged over about 0.1 eV.", "A label such as La1 counts that element's sites, in the structure's order.", "The formation energy is relative to double hcp La, black P (measured enthalpies usually start from red P or else from white P, which lies higher), trigonal Se and orthorhombic S₈.", "Our list of phases has no other structure of this formula, so none was compared."], "structure": {"cell": {"a": 18.623, "b": 4.251, "c": 8.554, "beta": 103.65}, "sites": [["La", "4i", 0.163, 0, 0.0924], ["La", "4i", 0.1677, 0, 0.5737], ["La", "4i", 0.4964, 0, 0.752], ["P", "2a", 0, 0, 0], ["P", "4i", 0.3328, 0, 0.6658], ["Se", "4i", 0.3336, 0, 0.1666], ["S", "2c", 0, 0, 0.5]], "relaxed_in": "r²SCAN+rVV10", "before_relaxation": {"source": "a calculated one from the Alexandria database", "space_group": "C2/m", "cell": {"a": 18.668, "b": 4.262, "c": 8.563, "beta": 103.76}, "sites": [["La", "4i", 0.1629, 0, 0.0928], ["La", "4i", 0.1678, 0, 0.5732], ["La", "4i", 0.4962, 0, 0.7519], ["P", "2a", 0, 0, 0], ["P", "4i", 0.3328, 0, 0.6658], ["Se", "4i", 0.3337, 0, 0.1667], ["S", "2c", 0, 0, 0.5]]}}, "values": {"formation_energy_eV_per_atom": -2.148, "energy_above_hull_meV_per_atom": 3, "cohesive_energy_eV_per_atom": 5.86, "band_gap_eV": 0.0, "states_at_fermi_level_per_eV_per_atom": 0.4, "unenhanced_sommerfeld_coefficient_mJ_per_K2_per_mol_of_atoms": 0.93, "density_g_per_cm3": 5.63, "volume_Å3_per_atom": 27.42, "magnetic_order": "none", "dimensions_of_bonding": 3, "is_polar": false, "nearest_neighbours_Å": {"La–P": 2.95, "La–S": 3.04, "La–Se": 3.08}, "neighbours": {"La1": "3 P at 2.95 Å and 3 Se (2 at 3.08 and 1 at 3.09 Å) [LaP₃Se₃ octahedron]", "La2": "3 P (2 at 2.95 and 1 at 2.99 Å), 1 S at 3.04 Å and 2 Se at 3.08 Å [LaP₃SSe₂ octahedron]", "La3": "3 P (1 at 2.96 and 2 at 2.99 Å), 2 S at 3.04 Å and 1 Se at 3.08 Å [LaP₃S₂Se octahedron]", "P1 and P2": "6 La at 2.95 to 2.99 Å", "Se": "6 La (5 at 3.08 and 1 at 3.09 Å)", "S": "6 La at 3.04 Å"}, "lowest_mixture_of_other_formulas": [{"formula": "La2PSe", "space_group": "R-3m", "share_of_atoms": 0.667, "formation_energy_eV_per_atom": -2.127, "structure_is_from": "Alexandria"}, {"formula": "La2PS", "space_group": "R-3m", "share_of_atoms": 0.333, "formation_energy_eV_per_atom": -2.199, "structure_is_by_analogy": true}], "energy_above_that_mixture_meV_per_atom": 3}, "notes_on_the_results": {"notes": ["Through its 3 P and 3 Se, La1 shares edges with 12 La, and corners with 6 La (La–P/Se–La 179 to 180°). Through its 3 P, 2 Se and 1 S, La2 shares edges with 12 La, and corners with 6 La (La–P/S/Se–La 179 to 180°). Through its 3 P, 1 Se and 2 S, La3 shares edges with 12 La, and corners with 6 La (La–P/S/Se–La 179 to 180°).", "The relaxed crystal is itself among the listed phases, one from Alexandria.", "No lower state came from starting with parallel spins."], "on_the_method": {"known_error": "On compounds with a large volume per atom in our tests, it missed measured formation enthalpies by 0.06 eV per atom and volumes by 1.7% on average. Its competing phases and elements may have used any of our builds. Put on one zero, their energies agreed within 0.13 meV per atom in nine of ten, but about one magnetic run in fifty ended in another state."}}, "run_times": {"relaxation_and_ground_state": ["The learned potential PET-MAD, first guess at the structure, which DFT may not use (12 atoms): 11 s on 4 vCPUs (Intel Xeon).", "r²SCAN+rVV10 single point (12 atoms, 36 k-points, spin-polarised): 21 s on 4 vCPUs (AMD EPYC).", "r²SCAN+rVV10 single point, 4 runs (12 atoms): from 7 s (108 k-points, light settings) to 15 s (288 k-points) on 16 vCPUs (AMD EPYC), summing to 48 s.", "r²SCAN+rVV10 relaxation (12 atoms, 135 k-points, 4 steps): 15 s on 16 vCPUs (AMD EPYC).", "r²SCAN+rVV10 single point with band energies (12 atoms, 135 k-points, bands at 204 k-points): 19 s on 16 vCPUs (AMD EPYC).", "Together these used 24 vCPU-minutes."]}}